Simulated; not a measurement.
{"formula": "BaTiO3", "space_group": "Pm-3m", "property": "spin–orbit splittings at the band edges", "method": {"name": "r²SCAN with spin–orbit coupling", "program": "dft", "known_error": "In our tests on 11 semiconductors with no atom heavier than tellurium, r²SCAN's split-off energies were typically 5% under the measured ones (in Carrier and Wei, arXiv:cond-mat/0403409), while its gaps are usually too narrow, and its spin splittings have had only one test against measurement (Sakano et al., arXiv:1205.3005)."}, "notes": ["The bands, and so the gap, were made self-consistent with spin–orbit coupling, with no atom moved.", "The crystal has an inversion, which with time reversal keeps every level twofold, so no band's spins are split.", "The remaining notes are on the crystal's structure and ground state.", "A measured crystal that otherwise matches it is reported with a distortion to a lower symmetry, which the calculated one lacks.", "The crystal lies 9 meV per atom above another structure of this formula, a measured one (COD 9016624) in space group R3m.", "A real form can lie above another if it is made at high pressure or temperature. DFT can also misrank two forms, as r²SCAN puts rutile above anatase, and hcp Co above bcc.", "The gap in r²SCAN is typically 20 to 30% too narrow, by our tests."], "values": {"r²SCAN_gap_without_the_coupling_eV": 2.17, "r²SCAN_gap_with_the_coupling_eV": 2.16, "valence_top_at": "R", "conduction_bottom_at": "Γ", "valence_split_off_energy_eV": 0.018, "valence_spin_splitting_meV": 0, "valence_spin_splitting_coefficient_α_eV_Å": 0, "conduction_split_off_energy_eV": 0.032, "conduction_spin_splitting_meV": 0, "conduction_spin_splitting_coefficient_α_eV_Å": 0}, "measured": ["The measured band gap is 3.2 eV, at an unstated temperature, on a bulk sample, for the crystal whose published structure has space group P4mm (quoted by Rault et al., arXiv:1302.4603, 2013).", "A measured gap includes the effects of vibrations and of spin–orbit coupling, which usually narrow it, and an optical one is lower again by the exciton's binding. Where the gap is indirect, a value that isn't said to be direct or indirect may be the lowest direct gap.", "Measured: band gap 3.41 eV (thermal gap from high-temperature equilibrium conductivity (above 600 C), conductivity minimum vs PO2)."], "structure": {"cell": {"a": 3.994}, "sites": [["Ba", "1a", 0, 0, 0], ["Ti", "1b", 0.5, 0.5, 0.5], ["O", "3c", 0, 0.5, 0.5]], "relaxed_in": "r²SCAN", "starting_structure": "a guess, made by putting other elements into a known structure and scaling its cell"}, "ground_state": {"method": "r²SCAN", "program": "dft", "energy_above_hull_meV_per_atom": 9, "magnetic_order": "none"}, "notes_on_the_results": {"notes": ["Without the coupling, the valence edge at R is a threefold level. With it, the edge there is fourfold, counting spins, and a twofold level lies 18 meV lower, which is the split-off energy.", "Without the coupling, the conduction edge at Γ is a threefold level. With it, the edge there is fourfold, counting spins, and a twofold level lies 32 meV higher, which is the split-off energy.", "The remaining notes are on the crystal's structure and ground state.", "The crystal's relaxation began in space group Pnma with 20 atoms in the primitive cell, and ended within 0.03 Å of the higher symmetry of space group Pm-3m."]}, "run_times": {"this_property": ["r²SCAN+SOC single point with band energies (5 atoms, 128 k-points, with a search for the band edges over many further k-points): 7 s on 4 vCPUs (AMD EPYC)."]}}